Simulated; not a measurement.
{"formula": "C9H27Ge4", "space_group": "R-3", "property": "spin–orbit splittings at the band edges", "method": {"name": "r²SCAN with spin–orbit coupling", "program": "dft", "known_error": "In our tests on 11 semiconductors with no atom heavier than tellurium, r²SCAN's split-off energies were typically 5% under the measured ones (in Carrier and Wei, arXiv:cond-mat/0403409), while its gaps are usually too narrow, and its spin splittings have had only one test against measurement (Sakano et al., arXiv:1205.3005)."}, "notes": ["The bands, and so the gap, were made self-consistent with spin–orbit coupling, with no atom moved.", "The crystal has an inversion, which with time reversal keeps every level twofold, so no band's spins are split.", "Coordinates of k are in the reciprocal axes of the conventional cell.", "The remaining notes are on the crystal's structure and ground state.", "In a crystal of molecules, the gap in r²SCAN+rVV10 was typically 35 to 45% narrower than by G₀W₀ in our tests."], "values": {"r²SCAN_gap_without_the_coupling_eV": 4.5, "r²SCAN_gap_with_the_coupling_eV": 4.47, "valence_top_at": "near k = (0.92, 0, 0.17)", "conduction_bottom_at": "near k = (0, 0, 0.31)", "valence_spin_splitting_meV": 0, "valence_spin_splitting_coefficient_α_eV_Å": 0, "conduction_spin_splitting_meV": 0, "conduction_spin_splitting_coefficient_α_eV_Å": 0}, "structure": {"cell": {"a": 15.719, "c": 11.017}, "sites": [["Ge", "6c", 0, 0, 0.1108], ["Ge", "18f", 0.0722, 0.1643, 0.1971], ["C", "18f", 0.0214, 0.7883, 0.7812], ["C", "18f", 0.0402, 0.8768, 0.3594], ["C", "18f", 0.0723, 0.5864, 0.7646], ["H", "18f", 0.0065, 0.7307, 0.8471], ["H", "18f", 0.0038, 0.7678, 0.0754], ["H", "18f", 0.0128, 0.7577, 0.6899], ["H", "18f", 0.0029, 0.5569, 0.8139], ["H", "18f", 0.0391, 0.1722, 0.641], ["H", "18f", 0.0581, 0.9378, 0.4211], ["H", "18f", 0.0589, 0.5452, 0.6804], ["H", "18f", 0.0747, 0.8359, 0.3937], ["H", "18f", 0.0974, 0.8466, 0.7922]], "relaxed_in": "r²SCAN+rVV10", "starting_structure": "a measured one from the Crystallography Open Database"}, "ground_state": {"method": "r²SCAN+rVV10", "program": "dft", "energy_above_hull_meV_per_atom": 75, "magnetic_order": "none"}, "notes_on_the_results": {"notes": ["Without the coupling, neither edge is a threefold level that lies clear of the other bands, so no split-off energy is given."]}, "run_times": {"this_property": ["r²SCAN single point, 2 runs (80 atoms): 7 s (3×3×3 k-mesh) and 10 s (4×4×4 k-mesh) on 16 vCPUs.", "r²SCAN single point with band energies, 2 runs (80 atoms, 3×3×3 k-mesh): 15 s (bands at 27 k-points) and 24 s (bands at 36 k-points) on 16 vCPUs (Intel Xeon).", "r²SCAN+SOC single point with band energies (80 atoms, 3×3×3 k-mesh, with a search for the band edges over many further k-points): 27 s on 16 vCPUs (Intel Xeon).", "Together these used 22 vCPU-minutes."]}}